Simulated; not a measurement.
{"formula": "CdZn4Se5", "space_group": "R3m", "property": "point defect", "of": {"defect": "Al on Zn's site", "site": ["Zn", "3a", 0, 0, 0.1979]}, "method": {"name": "r²SCAN supercell at one k-point, searched from several starting structures in PBEsol, corrected for its size, and set against HSE06's band edges", "program": "VASP 6.6.1, with our DFT code for the band edges and the permittivity, and pydefect 0.10.1 for the correction"}, "notes": ["Only the nearest neighbours are listed, so longer bonds may be left out.", "The remaining notes are on the crystal's structure and ground state.", "The gap in r²SCAN is typically 20 to 30% too narrow, by our tests."], "caution": "Some of these results are doubtful; see the notes after them.", "values": {"host_band_gap_eV": 1.91, "stable_charges": [1, 0], "transition_levels": [{"charges": "+1/0", "above_valence_band_eV": 1.89, "below_conduction_band_eV": 0.02, "kind": "shallow donor"}], "formation_energy_with_fermi_level_at_valence_band_top_eV": {"+1": -1.17, "0": 0.71}, "formation_energy_with_fermi_level_in_mid_gap_eV": -0.22, "growth_for_these_energies": {"favours_the_defect": "most", "chemical_potentials_from_elements_at_0_K_eV": {"Al": -0.35, "Zn": -0.17}, "in_equilibrium_with": ["the phases into which the crystal would decompose, in its place", "elemental Cd", "solid CdSe from the Materials Project", "solid ZnSe from the Materials Project", "solid CdAl₂Se₄ from the Materials Project"]}}, "structure": {"cell": {"a": 4.061, "c": 50.14}, "sites": [["Cd", "3a", 0, 0, 0], ["Zn", "3a", 0, 0, 0.1979], ["Zn", "3a", 0, 0, 0.4018], ["Zn", "3a", 0, 0, 0.5958], ["Zn", "3a", 0, 0, 0.7998], ["Se", "3a", 0, 0, 0.0526], ["Se", "3a", 0, 0, 0.2468], ["Se", "3a", 0, 0, 0.4507], ["Se", "3a", 0, 0, 0.6445], ["Se", "3a", 0, 0, 0.8487]], "relaxed_in": "r²SCAN", "starting_structure": "a calculated one from the Alexandria database"}, "ground_state": {"method": "r²SCAN", "program": "our DFT code", "energy_above_hull_meV_per_atom": 17, "magnetic_order": "none"}, "notes_on_the_results": {"notes": ["Charges from +1 to −1 were calculated, in a supercell of 70 atoms whose images lie 10.7 Å apart. There, at one mean-value k-point, away from Γ, VASP relaxed twelve defect structures with PBEsol, and then, with r²SCAN, the best at each charge that the defect held. A relaxation stops, often at its first step in the second functional, once it is predicted to gain under 4 meV more in the first or 8 meV in the second, and that gain is counted. One that runs out of steps may have up to 50 meV left. The size correction (after Kumagai and Oba) uses a static permittivity of 9.6 to 9.8 by axis. Of three sites it is on the one that is lowest at a charge of +1, by 0.03 and 0.05 eV in PBEsol. Its other charges were started only there, and on another site its levels may differ. Of the four sites that Zn has, only three were calculated.", "Aligned by the mean electrostatic potential, HSE06's valence-band top lies 0.30 eV below r²SCAN's, and its conduction-band bottom 0.22 eV above r²SCAN's, whose gap is 1.39 eV with the supercell's settings. Unless it is said below, a deep level stays put while those edges move, so its depth changes by that edge's shift.", "The level (+1/0) is shallow: no deeper state of its electron was found by a search that began in PBEsol, and a hydrogen-like model with a calculated band mass of 0.13 free-electron masses binds it by roughly 0.019 eV.", "At a charge of +1, it has 4 Se at 2.39 to 2.43 Å, where Zn had 4 Se at 2.47 Å.", "These energies put the crystal 17 meV per atom above its competing phases of other formulas, which is within the functional's error, so it is taken as level with them, which narrows the chemical potentials' range or fixes them.", "With the Fermi level at the valence-band top, the formation energy is 4.12 eV at a charge of −1. By these runs that charge is never stable, and in a larger cell the defect may not keep it.", "With the Fermi level less than 1.17 eV above the valence-band top its energy is below zero, so it would form until it had pushed the Fermi level back.", "The remaining notes are on the crystal's structure and ground state.", "Another structure of this formula, one from the Materials Project in space group I-4m2, lies 8 meV per atom below the crystal."], "on_the_method": {"known_error": "Twenty donors' levels were 0.15 eV from measured ones on average, but the seven deeper than 0.1 eV were 0.4 off and the worst 1.4; formation energies were 0.5 eV off for Schottky and Frenkel pairs, nearly all in halides, and a like calculation of neutral oxygen vacancies was 0.8 eV off."}}, "run_times": {"this_property": ["Our DFT code, r²SCAN single point (10 atoms, 49 k-points): 9 s on 4 vCPUs (AMD EPYC).", "Our DFT code, HSE06 single point (10 atoms, 100 k-points): 84 s on 16 vCPUs (AMD EPYC).", "Our DFT code, r²SCAN single point with band energies (10 atoms, 100 k-points, bands at 4 k-points): 11 s on 4 vCPUs (AMD EPYC).", "Our DFT code, r²SCAN DFPT Γ-point phonons, permittivity and Born charges with their ground state (10 atoms, 121 k-points, further k-points of its own for the field's response): 79 s on 16 vCPUs (AMD EPYC).", "pydefect, finite-size charge corrections, 12 runs: 2 to 4 s each on 4 vCPUs (AMD EPYC), summing to 30 s.", "Its runs, timed or not, include those on the perfect crystal, and any on an element, but not those behind its hull of competing phases."]}}